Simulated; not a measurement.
{"formula": "Fe2(SeO3)3", "space_group": "P6_3/m", "property": "altermagnetism and spin splitting", "method": {"name": "r²SCAN+U (U = 2.5 eV on Fe)", "program": "dft", "known_error": "Its classing of a given order agreed with a second analysis for all 137 antiferromagnets in our tests, and r²SCAN overstated the largest splitting by 40% in the one metal that we set against photoemission (Yang et al., arXiv:2405.12575)."}, "notes": ["These values belong to the calculated collinear order, which may well not be the real one, and another order would have others.", "A mean splitting is over a k-mesh with points where symmetry allows no splitting, which in our tests made it typically 5% too low, and can hide most of a small one.", "The search can miss an order that alternates from cell to cell, which would be no altermagnet. In our tests on 166 altermagnets that such a search had put below all other sorts of order, a missed one cut that lead by over 25% in a quarter of them, and lay below the altermagnet in two.", "The remaining notes are on the crystal's structure and ground state.", "In our tests on oxides, the gap in r²SCAN with a U missed measured ones by 0.5 eV on average, and was about as often too wide as too narrow.", "r²SCAN+U can choose the wrong magnetic order, or give one to a crystal that really has none."], "structure": {"cell": {"a": 7.942, "c": 7.371}, "sites": [["Fe", "4f", "1/3", "2/3", 0.0467], ["Se", "6h", 0.3056, 0.0331, 0.25], ["O", "6h", 0.1203, 0.5221, 0.25], ["O", "12i", 0.1781, 0.7599, 0.5706]], "relaxed_in": "r²SCAN+U (U = 2.5 eV on Fe)", "starting_structure": "a measured one from the Crystallography Open Database"}, "values": {"is_altermagnet": true, "largest_spin_moment_within_a_sphere_μB": 3.95, "wave_type": "g", "mean_splitting_in_the_top_1_eV_of_filled_states_eV": 0.02, "mean_splitting_in_the_bottom_1_eV_of_empty_states_eV": 0.008, "largest_splitting_in_those_filled_states_eV": 0.151, "is_clearly_below_other_sorts_of_order": false, "best_other_order_less_best_altermagnet_meV_per_magnetic_atom": 0.3}, "ground_state": {"method": "r²SCAN+U", "program": "dft", "energy_above_hull_meV_per_atom": 0, "magnetic_order": "antiferromagnetic"}, "notes_on_the_results": {"notes": ["In the calculated order, spins are opposed in all of the Fe–Fe pairs at 3.00 Å. The real crystal's pattern can be another.", "It is an altermagnet, of g-wave type. No translation or inversion takes one spin's atoms to the other's, but a sixfold screw rotation does. So the two spins' bands are split, with a sign that changes across four surfaces through Γ. Of the orders that were searched, the best that isn't an altermagnet lies within 0.5 meV per Fe of it, which is too close to rank. That compares the best order of each sort on the structure and k-points of the search's rougher runs, and so leaves out what each gains by relaxing. Some planes of its magnetic atoms lie 4.6 Å apart, and with the spins reversed in every other period across those it would be no altermagnet. With no atom moved, that order lies 2 meV per Fe higher. The energy that is given for the best other order counts that one too.", "The splittings leave out spin–orbit coupling, and are between each band and the same band of the other spin at its k-point. The largest splitting found in the top 1 eV of the filled states is 0.15 eV, between −0.44 and −0.29 eV from the valence top, at a point near k = (0.33, 0.33, 0.28). Bands are paired in order of energy, which understates a splitting where they cross. Here k is in the reciprocal axes of the conventional cell."]}, "run_times": {"this_property": ["r²SCAN+U single point, 2 runs (spin-polarised): 7 s (28 atoms, 48 k-points) and 19 s (56 atoms, 24 k-points) on 16 vCPUs (AMD EPYC)."]}}